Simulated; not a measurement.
{"formula": "Co2PdPt4Cu", "space_group": "P4mm", "property": "relaxed structure and formation energy", "method": {"name": "r²SCAN", "program": "our DFT code", "known_error": "On magnetic metals in our tests, it missed measured formation enthalpies by 0.08 eV per atom and volumes by 2% on average. Its competing phases and elements may have used any of our builds. Put on one zero, their energies agreed within 0.13 meV per atom in nine of ten, but about one magnetic run in fifty ended in another state."}, "notes": ["A learned potential took the relaxation's first steps, and DFT finished it. No distortion of lower symmetry was looked for, except any that an order of spins or orbitals brings, so the crystal may be unstable against one.", "The values with spin–orbit coupling rest on a further run, with no atom moved and the spins started along c. All the others leave it out. In our tests on six compounds, our DFT code and VASP differed by 0.01 eV per atom on average in the coupling's effect on the formation energy.", "The hull is built from a list of measured and predicted phases of these elements, in the same method. Most of those were relaxed by a learned potential and then loosely by DFT, which in a few left the potential's cell as it was.", "In our tests the cohesive energies of 22 transition metals missed by 0.4 eV per atom on average, and a compound carries its elements' errors in proportion.", "The states at the Fermi level are averaged over about 0.1 eV.", "A label such as Co1 counts that element's sites, in the structure's order.", "Our list of phases has no other structure of this formula, so none was compared.", "r²SCAN puts the magnetic metals Cr, Fe and Co too low in energy beside many of their compounds, so one that has been made can seem unstable, most of all where that element is among its competing phases. In our tests, the formation energies of CoSb, Co₂P, Zr₂Co, HfCo₂, FeGe, FeSi and Cr₃Si lay about 0.1 to 0.2 eV per atom above measured ones, but those of Pt's alloys with Cr or Fe (CrPt₃, FePt, FePt₃ and Fe₃Pt) lay about as far below.", "r²SCAN can give a metal moments that are too large, or that the real one lacks, and can choose the wrong order."], "caution": "Some of these results are doubtful; see the notes after them.", "structure": {"cell": {"a": 2.711, "c": 15.037}, "sites": [["Co", "1a", 0, 0, 0], ["Co", "1a", 0, 0, 0.2458], ["Pd", "1a", 0, 0, 0.5017], ["Pt", "1b", 0.5, 0.5, 0.1228], ["Pt", "1b", 0.5, 0.5, 0.3639], ["Pt", "1b", 0.5, 0.5, 0.6378], ["Pt", "1b", 0.5, 0.5, 0.8813], ["Cu", "1a", 0, 0, 0.758]], "relaxed_in": "r²SCAN", "before_relaxation": {"source": "a calculated one, made by putting other elements into a structure from the Materials Project or the Crystallography Open Database and relaxing it with the learned potential PET-OMat", "space_group": "P4mm", "cell": {"a": 2.734, "c": 15.027}, "sites": [["Co", "1a", 0, 0, 0], ["Co", "1a", 0, 0, 0.2447], ["Pd", "1a", 0, 0, 0.4998], ["Pt", "1b", 0.5, 0.5, 0.1223], ["Pt", "1b", 0.5, 0.5, 0.362], ["Pt", "1b", 0.5, 0.5, 0.6359], ["Pt", "1b", 0.5, 0.5, 0.8825], ["Cu", "1a", 0, 0, 0.7582]]}}, "values": {"formation_energy_eV_per_atom": -0.133, "energy_above_hull_meV_per_atom": 19, "cohesive_energy_eV_per_atom": 5.15, "band_gap_eV": 0.0, "states_at_fermi_level_per_eV_per_atom": 0.85, "unenhanced_sommerfeld_coefficient_mJ_per_K2_per_mol_of_atoms": 2.01, "density_g_per_cm3": 16.05, "volume_Å3_per_atom": 13.82, "magnetic_order": "ferromagnetic", "kind_of_order_is_decided_in_this_method": false, "net_moment_μB_per_formula_unit": 5.58, "formation_energy_with_spin_orbit_eV_per_atom": -0.122, "band_gap_with_spin_orbit_eV": 0.0, "states_at_fermi_level_with_spin_orbit_per_eV_per_atom": 0.85, "dimensions_of_bonding": 3, "is_polar": true, "nearest_neighbours_Å": {"Co–Pt": 2.61, "Pt–Cu": 2.63, "Pd–Pd": 2.71}, "neighbours": {"Co1 and Co2": "8 Pt at 2.61 to 2.66 Å and 4 Co at 2.71 Å [cuboctahedron]", "Pd": "4 Pd at 2.71 Å and 8 Pt (4 at 2.80 and 4 at 2.82 Å) [cuboctahedron]", "Pt1": "8 Co at 2.66 Å and 4 Pt at 2.71 Å [cuboctahedron]", "Pt2": "4 Co at 2.61 Å, 4 Pt at 2.71 Å and 4 Pd at 2.82 Å [cuboctahedron]", "Pt3": "4 Cu at 2.63 Å, 4 Pt at 2.71 Å and 4 Pd at 2.80 Å [cuboctahedron]", "Pt4": "4 Co at 2.62 Å, 4 Cu at 2.67 Å and 4 Pt at 2.71 Å [cuboctahedron]", "Cu": "8 Pt (4 at 2.63 and 4 at 2.67 Å) and 4 Cu at 2.71 Å [cuboctahedron]"}, "shortest_distances_of_other_pairs_Å": {"Co–Cu": 3.64, "Co–Pd": 3.85, "Pd–Cu": 3.85}, "lowest_mixture_of_other_formulas": [{"formula": "CoPt2Cu", "space_group": "P4/mmm", "share_of_atoms": 0.5, "formation_energy_eV_per_atom": -0.17, "structure_is_from": "Alexandria"}, {"formula": "CoPdPt2", "space_group": "P4/mmm", "share_of_atoms": 0.5, "formation_energy_eV_per_atom": -0.133, "structure_is_by_analogy": true}], "energy_above_that_mixture_meV_per_atom": 19}, "notes_on_the_results": {"notes": ["The formation energy is relative to ferromagnetic fcc Co (lower in r²SCAN than its usual form), fcc Pd (ferromagnetic in r²SCAN, unlike the real metal; the moments lower that metal by about 10 meV per Pd atom), fcc Pt and fcc Cu.", "The magnetic order is undecided, since the lowest states are too close to rank with confidence."]}, "run_times": {"relaxation_and_ground_state": ["Our DFT code, r²SCAN single point, 12 runs: from 18 s (8 atoms, 72 k-points, spin-polarised) to 81 s (8 atoms, 784 k-points, spin-polarised) on 4 vCPUs, summing to 11 min.", "Our DFT code, r²SCAN single point, 10 runs (spin-polarised): from 28 s (16 atoms, 392 k-points) to 50 s (32 atoms, 100 k-points, light settings) on 16 vCPUs (AMD EPYC), summing to 6.3 min.", "Our DFT code, r²SCAN relaxation, 4 runs (spin-polarised): from 22 s (8 atoms, 392 k-points, 5 steps) to 53 s (16 atoms, 392 k-points, 4 steps) on 16 vCPUs (AMD EPYC), summing to 2.4 min.", "Our DFT code, r²SCAN single point with band energies (8 atoms, 784 k-points, bands at 198 k-points, spin-polarised): 31 s on 16 vCPUs (AMD EPYC).", "Our DFT code, r²SCAN single point with density of states (8 atoms, 162 k-points, 1,296-point k-mesh for the density of states, spin-polarised): 17 s on 16 vCPUs (AMD EPYC).", "Our DFT code, r²SCAN+SOC single point with density of states (8 atoms, 162 k-points, 1,296-point k-mesh for the density of states): 67 s on 16 vCPUs (AMD EPYC).", "Together these used 3.5 vCPU-hours."]}}